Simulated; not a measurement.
{"formula": "C26H20Eu2N4O18", "space_group": "P-1", "property": "effective masses", "method": {"name": "r²SCAN+rVV10 without spin–orbit coupling or phonons, as the bare bands' conductivity masses, averaged over each edge's carriers at 300 K", "program": "The DFT code and BoltzTraP2 26.3.1"}, "notes": ["A carrier's mass is the harmonic mean over directions.", "The distance to the next band is the least at one k-point, among the states within 0.1 eV of the edge.", "A density-of-states mass is that of one band with both spins which would hold as many carriers.", "Spin–orbit coupling on its heavy atoms can change the masses markedly.", "The moments are held in their order, which a real crystal may have lost at 300 K. Another order, even of nearly the same energy, can halve or double a heavy mass.", "Values are capped at 50 mₑ. A heavier mass is only rough, and the interpolation's noise can make it far too light.", "Coordinates of k are in the reciprocal axes of the conventional cell.", "The remaining notes are on the crystal's structure and ground state.", "r²SCAN puts Eu's filled 4f levels too high, which narrows the gap of a compound of divalent Eu or closes it, and its volume can be 5% too small. It also binds trivalent Eu too weakly, by about 0.6 eV for each Eu atom beyond its usual error, in our test against measurement.", "Beside the open 4f shell of trivalent Ce, Eu or Yb, the gap in r²SCAN+rVV10 usually opens at the 4f levels, and was 4 to 8 times too narrow in our tests on five oxides.", "r²SCAN+rVV10 can choose the wrong magnetic order, or give one to a crystal that really has none."], "caution": "Some of these results are doubtful; see the notes after them.", "values": {"electron_mass_mₑ": "over 50", "electron_masses_by_direction_mₑ": {"at 13° from [1−11]": "over 50", "at 22° from [111]": "over 50", "at 11° from [10−1]": "over 50"}, "electron_density_of_states_mass_mₑ": 12, "effective_density_of_conduction_states_at_300_K_per_cm3": 1e+21, "conduction_bottom_at": "zone-boundary point k = (0, 0.5, 0)", "distance_to_the_next_conduction_band_of_its_spin_eV": 0.03, "distance_to_the_conduction_bottom_of_the_other_spin_eV": 2.67, "hole_mass_mₑ": 34, "hole_masses_by_direction_mₑ": {"at 15° from b": 20, "at 19° from c": 36, "at 20° from the normal to the bc plane": "over 50"}, "hole_density_of_states_mass_mₑ": 12, "effective_density_of_valence_states_at_300_K_per_cm3": 9.8e+20, "valence_top_at": "near k = (0.07, 0.02, −0.17)", "distance_to_the_next_valence_band_of_its_spin_eV": 0.0, "distance_to_the_valence_top_of_the_other_spin_eV": 0.17}, "structure": {"cell": {"a": 8.325, "b": 9.756, "c": 9.791, "alpha": 101.89, "beta": 108.85, "gamma": 101.69}, "sites": [["N", "2i", 0.1364, 0.3371, 0.0041], ["N", "2i", 0.2658, 0.0579, 0.3401], ["H", "2i", 0.058, 0.1265, 0.0139], ["H", "2i", 0.1422, 0.0218, 0.486], ["H", "2i", 0.2086, 0.5426, 0.9797], ["H", "2i", 0.2143, 0.646, 0.2186], ["H", "2i", 0.2643, 0.6065, 0.6912], ["H", "2i", 0.285, 0.7724, 0.7757], ["H", "2i", 0.3501, 0.8178, 0.0963], ["H", "2i", 0.377, 0.4665, 0.8196], ["H", "2i", 0.3793, 0.2056, 0.7539], ["H", "2i", 0.3832, 0.084, 0.1881], ["Eu", "2i", 0.092, 0.3494, 0.3286], ["C", "2i", 0.0738, 0.7215, 0.4275], ["C", "2i", 0.1346, 0.1952, 0.9695], ["C", "2i", 0.1687, 0.8199, 0.3607], ["C", "2i", 0.1876, 0.9686, 0.4037], ["C", "2i", 0.211, 0.9857, 0.8389], ["C", "2i", 0.2224, 0.1458, 0.8805], ["C", "2i", 0.2224, 0.4338, 0.9517], ["C", "2i", 0.2305, 0.7625, 0.2519], ["C", "2i", 0.3052, 0.8562, 0.1853], ["C", "2i", 0.3117, 0.3884, 0.8627], ["C", "2i", 0.3134, 0.2437, 0.8265], ["C", "2i", 0.3225, 0.0035, 0.2311], ["C", "2i", 0.4881, 0.5086, 0.5763], ["O", "2i", 0.0049, 0.7782, 0.5127], ["O", "2i", 0.0481, 0.3803, 0.0855], ["O", "2i", 0.0731, 0.8983, 0.835], ["O", "2i", 0.0671, 0.5886, 0.3928], ["O", "2i", 0.2237, 0.6677, 0.7576], ["O", "2i", 0.2887, 0.1986, 0.3832], ["O", "2i", 0.3309, 0.485, 0.5701], ["O", "2i", 0.3362, 0.9522, 0.8109], ["O", "2i", 0.3755, 0.4558, 0.307]], "relaxed_in": "r²SCAN+rVV10", "starting_structure": "a measured one from the Crystallography Open Database"}, "ground_state": {"method": "r²SCAN+rVV10", "program": "dft", "energy_above_hull_meV_per_atom": 280, "magnetic_order": "ferromagnetic", "kind_of_order_is_decided_in_this_method": false}, "notes_on_the_results": {"notes": ["The conduction band comes within 0.02 eV of its bottom at a point near k = (0.07, 0.02, −0.17) too.", "Electrons, whose edge lies at the zone-boundary point k = (0, 0.5, 0): 130 mₑ at 13° from [1−11], 240 at 22° from [111] and 460 at 11° from [10−1], with a harmonic mean of 210. Their band comes within 0.02 eV of that edge at a point near k = (0.07, 0.02, −0.17), where the gap counts as direct. Their density-of-states mass, that of one band with both spins which would hold as many carriers as all their valleys do, is 11.6 mₑ. At the edge's own wavevector, the next band of its spin lies 0.08 eV higher. Among the states within 0.1 eV of the edge, that vertical distance falls to about 0.03 eV. The other spin's edge lies about 2.67 eV higher.", "Holes, whose edge lies at a point near k = (0.07, 0.02, −0.17): 19.6 mₑ at 15° from b, 35.6 at 19° from c and 110 at 20° from the normal to the bc plane, with a harmonic mean of 34.1. Their density-of-states mass, that of one band with both spins which would hold as many carriers as all their valleys do, is 11.5 mₑ. At the edge's own wavevector, the next band of its spin lies 0.03 eV lower. Among the states within 0.1 eV of the edge, that vertical distance falls to zero. The other spin's edge lies about 0.17 eV lower.", "HSE06 puts the conduction bottom at zone-boundary point k = (0.5, 0, 0), so the electrons' masses may differ from these.", "HSE06 puts the valence top at zone-boundary point k = (0.5, 0, 0), so the holes' masses may differ from these.", "The gap of these bands, 0.65 eV, is well under HSE06's, 2.81, so their edges may be other states than the real ones, or have other shapes.", "The remaining notes are on the crystal's structure and ground state.", "Its Eu has a moment of about 6 μB, which marks it as trivalent, or nearly so. The real trivalent ion has no moment in its ground state, since its orbital moment, which is left out here, cancels its spin. r²SCAN+rVV10 also puts its one empty majority-spin 4f level at or just above the Fermi level, which closes any real gap or makes it far too narrow.", "The magnetic order is undecided, since the lowest states are too close to rank with confidence."], "on_the_method": {"known_error": "We have no test on magnets or on bands as narrow as its electrons' and holes', whose masses depend strongly on the functional, and whose real carriers often hop as small polarons."}}, "run_times": {"this_property": ["r²SCAN+rVV10 single point with band energies, 5 runs (70 atoms, 72 k-points, spin-polarised): from 66 s (bands at 1 k-point) to 6.2 min (bands at 320 k-points) on 16 vCPUs (AMD EPYC), summing to 18 min.", "BoltzTraP2, band interpolation and Boltzmann transport (70 atoms, 21 bands, 168 irreducible k-points): 4 s on 4 vCPUs (AMD EPYC).", "Together these used 4.7 vCPU-hours."]}}